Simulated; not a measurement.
{"formula": "Eu4LuSn3S12", "space_group": "Pmc2_1", "property": "Mössbauer parameters", "of": {"nucleus": "119Sn"}, "method": {"name": "r²SCAN", "program": "dft", "known_error": "In our tests its isomer shifts missed 27 measured ones by 0.12 mm/s on average, and its splittings were typically a quarter off, and too large for tin(II)."}, "notes": ["The parameters are for atoms at rest. Velocities are for the γ ray of 23.87 keV. The splitting has the sign of eQVzz, for the excited level's tabulated quadrupole moment Q of −132 mb (Stone, IAEA, INDC(NDS)-0833, 2021). A site's number counts its element's sites in the structure's order.", "The hyperfine field rests on the calculated magnetic order, leaves out its orbital and dipolar parts, and isn't given as a value. At Sb in Pd₂MnSb it was 15% too large (Phys. Rev. C 13, OSTI 7362589).", "The isomer shift is against CaSnO₃ or SnO₂, from the density at the nucleus by a straight line that is fitted to the measured shifts of 27 sites. How well it ranks similar crystals hasn't been tested.", "Spin–orbit coupling is left out, which can move the gradients at and beside Eu, Lu and Sn. In our tests it moved some heavy elements' by next to nothing, and Bi's in Bi₂Se₃ by over half.", "The gradients are those of the magnetic state, whose order, uneven filling of the orbitals or slight distortion can give a site a gradient or an asymmetry that the structure's symmetry forbids.", "Where the asymmetry is near 1, the signs and Vzz's axis say little.", "The remaining notes are on the crystal's structure and ground state.", "r²SCAN can make the volume of a compound of divalent Eu 5% too small.", "r²SCAN can choose the wrong magnetic order in a metal."], "caution": "The crystal's structure or ground state is in some doubt; see the notes after the results.", "values": {"sites": {"Sn1": {"isomer_shift_mm_per_s": 1.22, "quadrupole_splitting_mm_per_s": 0.55, "Vzz_1e21_V_per_m2": -5.94, "asymmetry": 0.85, "Vzz_axis": "towards a neighbouring S", "contact_hyperfine_field_T": null}, "Sn2": {"isomer_shift_mm_per_s": 1.21, "quadrupole_splitting_mm_per_s": -0.44, "Vzz_1e21_V_per_m2": 4.71, "asymmetry": 0.9, "Vzz_axis": "at 89° to its shortest bond (to S)", "contact_hyperfine_field_T": null}, "Sn3": {"isomer_shift_mm_per_s": 1.25, "quadrupole_splitting_mm_per_s": -0.75, "Vzz_1e21_V_per_m2": 8.84, "asymmetry": 0.4, "Vzz_axis": "along a", "contact_hyperfine_field_T": null}}, "mean_isomer_shift_mm_per_s": 1.23}, "structure": {"cell": {"a": 3.929, "b": 20.179, "c": 11.44}, "sites": [["Eu", "2a", 0, 0.086, 0], ["Eu", "2a", 0, 0.2581, 0.2242], ["Eu", "2a", 0, 0.3787, 0.5895], ["Eu", "2a", 0, 0.4139, 0.9647], ["Lu", "2a", 0, 0.103, 0.6391], ["Sn", "2b", 0.5, 0.0868, 0.3323], ["Sn", "2b", 0.5, 0.2471, 0.8139], ["Sn", "2b", 0.5, 0.4225, 0.3028], ["S", "2a", 0, 0.0135, 0.2603], ["S", "2a", 0, 0.1569, 0.4162], ["S", "2a", 0, 0.238, 0.662], ["S", "2a", 0, 0.2462, 0.9608], ["S", "2a", 0, 0.4884, 0.239], ["S", "2b", 0.5, 0.0288, 0.5302], ["S", "2b", 0.5, 0.1205, 0.8061], ["S", "2b", 0.5, 0.1553, 0.1504], ["S", "2b", 0.5, 0.317, 0.4107], ["S", "2b", 0.5, 0.3517, 0.1224], ["S", "2b", 0.5, 0.3704, 0.7844], ["S", "2b", 0.5, 0.4776, 0.4999]], "relaxed_in": "r²SCAN", "starting_structure": "a calculated one from the Materials Project"}, "ground_state": {"method": "r²SCAN", "program": "dft", "energy_above_hull_meV_per_atom": 0, "magnetic_order": "ferrimagnetic", "kind_of_order_is_decided_in_this_method": false}, "notes_on_the_results": {"notes": ["At Sn1 the calculation gives a contact hyperfine field of +29.3 T, counted as positive along the crystal's net spin moment.", "At Sn2 the calculation gives a contact hyperfine field of +6.6 T, counted as positive along the crystal's net spin moment.", "At Sn3 the calculation gives a contact hyperfine field of +7.9 T, counted as positive along the crystal's net spin moment.", "The remaining notes are on the crystal's structure and ground state.", "The magnetic order is undecided, since the lowest states are too close to rank with confidence.", "r²SCAN puts europium's filled 4f states too high, which often closes a gap, and then makes its magnetic order unreliable. In that functional the crystal's electrons nearly fill whole bands, so the real one may well be a semiconductor.", "Spin–orbit coupling takes the ground state's density of states at the Fermi level from 0.81 to 1.45 per eV per atom. So large a change may come from a sharp peak, and is then unreliable."]}, "run_times": {"this_property": ["r²SCAN single point with electric field gradients, with its SCF unconverged, 2 runs (40 atoms, spin-polarised): 16 min (72 k-points) and 31 min (120 k-points) on 16 vCPUs (AMD EPYC).", "r²SCAN single point with electric field gradients, 2 runs (40 atoms, spin-polarised): 37 min (72 k-points) and 50 min (120 k-points) on 32 vCPUs (Intel Xeon).", "r²SCAN single point, with its SCF unconverged (40 atoms, 108 k-points, spin-polarised): 30 min on 16 vCPUs (AMD EPYC).", "r²SCAN single point (40 atoms, 108 k-points, spin-polarised): 80 min on 32 vCPUs (Intel Xeon).", "Together these used 110 vCPU-hours."]}}